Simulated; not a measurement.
{"formula": "ScCo6Ge6", "space_group": "P-62m", "property": "magnetic moments under pressure", "method": {"name": "r²SCAN, from cells of slightly less and more volume with the shape and atoms relaxed, at 0 K", "program": "dft", "known_error": "In our tests of r²SCAN on three strongly magnetic metals, the net moment's fall with pressure was within 12% of the measured one in two of them, but three times too small in YFe₂, and in 29 crystals whose d ln m/d ln V was 1 or more, another meta-GGA found no magnetic order in half, and typically differed by a factor of two in the rest."}, "notes": ["The remaining notes are on the crystal's structure and ground state.", "r²SCAN puts the magnetic metals Cr, Fe and Co too low in energy beside many of their compounds, so one that has been made can seem unstable, most of all where that element is among its competing phases."], "caution": "The crystal's structure or ground state is in some doubt; see the notes after the results.", "structure": {"cell": {"a": 5.004, "c": 7.693}, "sites": [["Sc", "1a", 0, 0, 0], ["Co", "6i", 0.4746, 0, 0.2495], ["Ge", "2c", "1/3", "2/3", 0], ["Ge", "2d", "1/3", "2/3", 0.5], ["Ge", "2e", 0, 0, 0.3407]], "relaxed_in": "r²SCAN", "starting_structure": "a calculated one from the Materials Project"}, "values": {"log_moment_slope_with_log_volume": null, "hydrostatic_bulk_modulus_GPa": 163}, "ground_state": {"method": "r²SCAN", "program": "dft", "energy_above_hull_meV_per_atom": 31, "magnetic_order": "antiferromagnetic"}, "notes_on_the_results": {"notes": ["With 2% less and more volume (steps of 0.02 in ln V), and the shape and atoms relaxed, in the same magnetic order, the pressure changes by +3.65 and −2.88 GPa, which is a bulk modulus of 163 GPa. Each 1% of volume changes a by 0.38% and c by 0.25%.", "The moments are lost when squeezed, so no slope is given. From the squeezed cell to the stretched one, the integral of the spin density's size is 0.000, 0.080 and 0.242 μB per atom.", "The remaining notes are on the crystal's structure and ground state.", "The crystal's relaxation began in space group P6/mmm with 13 atoms in the primitive cell, and didn't keep that symmetry.", "DFT often gives a metal weak moments that the real one lacks, so this one's may not be real."]}, "run_times": {"this_property": ["r²SCAN relaxation in a fixed cell, 7 runs (26 atoms, 280 k-points, spin-polarised): from 6.1 min (2 steps) to 11 min (5 steps) on 16 vCPUs (AMD EPYC), summing to 63 min."]}}